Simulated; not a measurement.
{"formula": "Rb2ThI2Cl4", "space_group": "I4/mmm", "property": "Bader charges", "method": {"name": "r²SCAN+rVV10, with Bader's analysis of the density", "program": "our DFT code", "known_error": "In our tests on over 100 crystals, our DFT code's and VASP's mean charges of an element differed by 0.01 e in the median, and by about 0.3 e at most, in perchlorates, where our DFT code's match a calculation with all the electrons."}, "notes": ["A Bader charge is not an oxidation state: in a salt it's usually smaller, and in an alloy it also counts how the atoms share the space.", "Our own script averages the atoms' charges, and gives any maximum of the density on a bond between two like atoms of a non-metal or metalloid to those atoms.", "The values leave out spin–orbit coupling.", "The remaining notes are on the crystal's structure and ground state.", "The gap of a halide in r²SCAN+rVV10 is typically 25 to 35% too narrow, by our tests.", "With spin–orbit coupling a gap in r²SCAN+rVV10 is usually too narrow, so it needn't be nearer the real one than the gap without."], "structure": {"cell": {"a": 7.61, "c": 11.482}, "sites": [["Rb", "4d", 0, 0.5, 0.25], ["Th", "2a", 0, 0, 0], ["I", "4e", 0, 0, 0.2691], ["Cl", "8h", 0.2469, 0.2469, 0]], "relaxed_in": "r²SCAN+rVV10", "starting_structure": "a calculated one from the Alexandria database"}, "values": {"mean_charges_e": {"Rb": 0.88, "Th": 2.47, "I": -0.65, "Cl": -0.73}, "mean_basin_volumes_Å3": {"Rb": 31.8, "Th": 20.5, "I": 51.0, "Cl": 36.2}}, "ground_state": {"method": "r²SCAN+rVV10", "program": "our DFT code", "energy_above_hull_meV_per_atom": 60, "magnetic_order": "none"}, "run_times": {"this_property": ["Our DFT code, r²SCAN+rVV10 single point with Bader charges (9 atoms, 5×5×5 k-mesh): 33 s on 4 vCPUs (Intel Xeon)."]}}